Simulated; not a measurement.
{"subject": "Segregation of Cl in place of Ti to the metastable form of the coincidence interface of C54 TiSi2(001) with N-terminated TiN(111)", "series": ["Guests in place of Ti at the metastable form of the coincidence interface of C54 TiSi2(001) with N-terminated TiN(111), in which the guest changes", "Cl in place of Ti at the interfaces of TiSi2 (C54), in which the other material or the faces that meet changes"], "method": "Plane-wave PAW r²SCAN, at a cutoff of 510 eV, with no spin–orbit coupling, zero-point energy or entropy. The periodic cell has 253 sites and one guest for every 1.38 nm² of the interface, 12.6 Å from its images. Its size is fixed, and its second interface, whose atoms are held, is 11.9 Å away across the TiSi2. The learned potential PET-MAD proposed forms at the interface from 65 starts. r²SCAN relaxed 7 of those forms, mostly the likeliest to be lowest. The perfect crystal, in a cell of 96 sites, was searched likewise. Throughout, the perfect crystal included, the guest replaces one Ti atom. It may prefer another sort of site, which isn't compared here. A guest beside a vacancy wasn't tried, and a large one may lie lower there. Nor was it tried on the sites of the TiN or inside that, where it may lie lower. Relaxations ran to 0.015 eV/Å, looser than the program's default, on 4 k-points with a Gaussian smearing of 0.25 eV. Each energy is a single point on 21 k-points, at a smearing of 0.15 eV, with a search for lower electronic states, extrapolated to no smearing. In those the program solves a few k-points and interpolates to the rest, which isn't its default, and the search's trials take a coarser mesh. The other cells' meshes are about as dense. The other methods are such single points on r²SCAN's lowest structures, scaled to their own volume of TiSi2: PBEsol (480 eV, lengths × 0.996) and RPBE (480 eV, lengths × 1.0114). Neighbours are an element's atoms up to 1.25 times as far as its nearest. A segregation energy is a form's energy less that of the guest's lowest form in the perfect crystal, so a negative one means that the interface binds it. Whether the guest would dissolve or precipitate isn't tested.", "known_errors": "In our tests on 6 cases at interfaces, twice the area moved the lowest segregation energy by 0.04 eV on average (8% of the mean size, and at most 0.11 eV), and the change in the work of separation by 0.07 eV on average (8% of the mean size, and at most 0.18 eV). Harder searches on other potentials found a form over 0.05 eV lower, in the bulk or at the interface, in none of 20 random cases, and on the faces in 4 of 20. None of those tests had a compound wire or SiO2. ", "lab_check": "Too few measurements could be compared to pass or fail our segregation energies at interfaces. Against the only one, a loosely measured enthalpy at Al's interface with Al₂O₃, r²SCAN bound the guest too weakly, by 57% of the measured size.", "clean_interface": {"method": "r²SCAN", "surface_cells_of_wire_and_partner": [7, 19], "angle_between_their_shortest_lattice_vectors_deg": 4.2, "wire_strain_percent": 0, "partner_principal_strains_percent": [-3.1, -3.6], "wire_thickness_A": 11.9, "partner_thickness_A": 9.1, "wire_atoms_in_a_full_layer": 21, "wire_atoms_added_at_the_interface": -6, "wires_outer_layers": [{"atoms": 15, "spacing_from_the_partners_first_layer_A": 1.22}], "pairs_across_the_interface": {"Si-N": {"shortest_A": 1.71, "within_2.18_A": {"pairs_per_nm2": 15.3, "mean_A": 1.82}}, "Si-Ti": {"shortest_A": 2.61, "within_3.25_A": {"pairs_per_nm2": 13.1, "mean_A": 2.88}}, "Ti-N": {"shortest_A": 1.96, "within_2.77_A": {"pairs_per_nm2": 10.9, "mean_A": 2.06}}, "Ti-Ti": {"shortest_A": 2.81, "within_3.84_A": {"pairs_per_nm2": 10.9, "mean_A": 2.97}}}, "work_of_separation_J_m2": 3.77, "parted_face": "The faces keep the interface's own arrangement or number of atoms, so they aren't both perfect.", "work_of_adhesion_against_a_perfect_face_J_m2": 3.34, "work_of_parting_one_layer_within_the_wire_J_m2": 2.65, "found_by": "learned potentials' searches over translations and the number of the wire's formula units, with the lowest forms relaxed in r²SCAN. The orientation and termination were chosen, and the interface was kept sharp.", "antisites": "The clean interface already has Ti near a site of the crystal's Si (0.5 Å from the plane). Sites here are named by their atoms in the clean cell. So a guest or vacancy in such an atom's place is really on the other sublattice, and its binding includes that antisite's removal, while the other element in its place restores the crystal's order."}, "doubts": ["Some of these results are doubtful; see the notes after them."], "in_the_perfect_crystal": [{"form": "in place of Ti", "r²SCAN": {"site_without_the_guest": {"neighbours": "10 Si at a mean 2.67 Å and 4 Ti at a mean 3.19 Å", "Voronoi_volume_A3": 14.0}, "guest_off_that_site_A": 1.08, "guest_to_neighbours_A": {"Si": [2.23, 2.23], "Ti": [2.61, 2.61]}, "guest_Voronoi_volume_A3": 16.1, "largest_move_of_the_host_A": 0.53, "guest_Bader_charge_e": -0.97}}], "at_the_interface": [{"form": "in place of Ti, 2.3 Å from the plane", "such_places_per_nm2": 0.73, "r²SCAN": {"site_without_the_guest": {"neighbours": "9 Si at a mean 2.67 Å, 3 Ti at a mean 3.11 Å and 3 N at a mean 3.87 Å", "Voronoi_volume_A3": 14.9}, "guest_off_that_site_A": 1.02, "guest_to_neighbours_A": {"Ti": [2.35], "Si": [2.63, 2.68, 2.83, 2.97, 2.99, 3.14, 3.16, 3.17], "N": [2.89]}, "guest_Voronoi_volume_A3": 18.1, "largest_move_of_the_host_A": 0.86, "guest_Bader_charge_e": -0.74, "segregation_energy_eV": -2.64}}, {"form": "in place of Ti, 1.6 Å from the plane", "such_places_per_nm2": 0.73, "r²SCAN": {"site_without_the_guest": {"neighbours": "3 N at a mean 2.10 Å and 3 Si at a mean 2.71 Å", "Voronoi_volume_A3": 13.0}, "guest_off_that_site_A": 1.14, "guest_to_neighbours_A": {"Si": [2.41, 2.58], "Ti": [2.48, 2.55, 3.03], "N": [2.7, 2.96, 3.23]}, "guest_Voronoi_volume_A3": 17.3, "largest_move_of_the_host_A": 1.17, "guest_Bader_charge_e": -0.75, "segregation_energy_eV": -2.61}}, {"form": "in place of Ti, 1.4 Å from the plane", "such_places_per_nm2": 0.73, "r²SCAN": {"site_without_the_guest": {"neighbours": "3 N at a mean 2.04 Å and 6 Si at a mean 2.86 Å", "Voronoi_volume_A3": 12.7}, "guest_off_that_site_A": 0.94, "guest_to_neighbours_A": {"Si": [2.23], "Ti": [2.29], "N": [2.71, 2.81, 2.84]}, "guest_Voronoi_volume_A3": 16.1, "largest_move_of_the_host_A": 0.91, "guest_Bader_charge_e": -0.79, "segregation_energy_eV": -2.44}}, {"form": "in place of Ti, 1.6 Å from the plane", "such_places_per_nm2": 0.73, "r²SCAN": {"site_without_the_guest": {"neighbours": "3 N at a mean 2.07 Å and 4 Si at a mean 2.75 Å", "Voronoi_volume_A3": 13.0}, "guest_off_that_site_A": 1.1, "guest_to_neighbours_A": {"Si": [2.31, 2.38], "Ti": [2.59, 2.65, 2.75], "N": [2.72, 3.02, 3.13]}, "guest_Voronoi_volume_A3": 16.1, "largest_move_of_the_host_A": 0.62, "guest_Bader_charge_e": -0.83, "segregation_energy_eV": -2.38}}, {"form": "in place of Ti, 1.3 Å from the plane", "such_places_per_nm2": 0.73, "r²SCAN": {"site_without_the_guest": {"neighbours": "3 N at a mean 2.02 Å and 4 Si at a mean 2.75 Å", "Voronoi_volume_A3": 12.8}, "guest_off_that_site_A": 1.23, "guest_to_neighbours_A": {"Si": [2.14], "Ti": [2.37], "N": [2.52, 2.73]}, "guest_Voronoi_volume_A3": 16.3, "largest_move_of_the_host_A": 0.53, "guest_Bader_charge_e": -0.83, "segregation_energy_eV": -2.1}}, {"form": "in place of Ti, 2.1 Å from the plane (the roomiest site)", "such_places_per_nm2": 0.73, "r²SCAN": {"site_without_the_guest": {"neighbours": "10 Si at a mean 2.77 Å, 3 Ti at a mean 3.18 Å and 3 N at a mean 3.78 Å", "Voronoi_volume_A3": 15.6}, "guest_off_that_site_A": 0.89, "guest_to_neighbours_A": {"Si": [2.03]}, "guest_Voronoi_volume_A3": 18.9, "largest_move_of_the_host_A": 0.78, "guest_Bader_charge_e": -0.89, "segregation_energy_eV": -1.95}}, {"form": "in place of Ti, 1.5 Å from the plane (the tightest site)", "such_places_per_nm2": 0.73, "r²SCAN": {"site_without_the_guest": {"neighbours": "3 N at a mean 2.04 Å and 5 Si at a mean 2.82 Å", "Voronoi_volume_A3": 12.7}, "guest_off_that_site_A": 1.09, "guest_to_neighbours_A": {"Si": [2.14, 2.57], "Ti": [2.66, 2.74, 3.09], "N": [2.77, 2.88, 3.05]}, "guest_Voronoi_volume_A3": 16.6, "largest_move_of_the_host_A": 0.62, "guest_Bader_charge_e": -0.84, "segregation_energy_eV": -1.91}}], "lowest_form": {"segregation_energy_eV": {"r²SCAN": -2.64, "PBEsol": -2.46, "RPBE": -2.56}, "agreement": "The methods agree on the sign. In r²SCAN, PBEsol and RPBE the interface binds the guest. They span 0.18 eV, or 7% of the largest."}, "cohesion": {"method": "The cell is parted between its two materials by 13 Å of vacuum, with a dipole correction, and relaxed. The change in the work of separation is the guest's energy on the faces less that in its lowest form at the interface (Rice and Wang's measure), so a positive one strengthens it and a negative one embrittles it. This is ideal brittle parting, with no plasticity, and it matters only as far as the guest gathers there. r²SCAN relaxed 5 of the potential's forms on the faces. The two materials stay joined at the cell's second interface.", "lab_check": "This sort missed its lab check, of the sign of a guest's effect on adhesion. With the guest in the lowest form that counted on either face, r²SCAN (in some cases r²SCAN+rVV10) had the right sign in 12 of 13 cases where it lowers a measured adhesion, and in 6 of 11 where it raises one (3 of 11 before we found values on oxides' faces unsound, and stopped counting them). With the guest kept on the wire's face those were 9 of 13 and 9 of 11. Most of the measurements are loose, and a bare face can be far more reactive than a real one.", "doubts": ["Some of these results are doubtful; see the notes after them."], "with_the_guest_on_the_face_of_the_wire": {"form": "in place of Ti, 1.1 Å beyond the outermost plane of the face of TiSi2", "r²SCAN": {"site_without_the_guest": {"neighbours": "3 Si at a mean 2.56 Å and 3 Ti at a mean 2.74 Å"}, "guest_off_that_site_A": 1.26, "guest_to_neighbours_A": {"Ti": [2.46, 2.76]}, "largest_move_of_the_host_A": 0.43, "guest_Bader_charge_e": -0.75, "change_in_work_function_eV": 0.21, "segregation_energy_eV": -8.17}, "change_in_work_of_separation_eV_per_guest": {"r²SCAN": -5.53, "PBEsol": -5.21, "RPBE": -5.28}, "at_this_coverage": {"r²SCAN": {"J_m2": -0.64, "percent_of_the_clean_work": -17.1}}, "agreement": "The methods agree on the sign. In r²SCAN, PBEsol and RPBE it lowers the work of this parting, which may not be the easiest. They span 0.32 eV, or 6% of the largest."}, "with_the_guest_on_the_face_of_the_other_material": "No form there counted, so there's no value, though that parting may be the easier one.", "notes_on_the_results": {"doubts": ["Relaxed again without the guest, the host of the form on the TiSi2 ends in another form, 0.41 eV below the clean parted cell in r²SCAN. The guest's energies there count from that host. If it takes that form only once the guest has gone, they're too high by as much.", "In r²SCAN and RPBE, on the faces, the cell without the guest is magnetic, which may be an artefact.", "The clean TiSi2 parts more easily within itself, so this isn't where the joint would break, and its own atoms may also gain by staying on the other face.", "So its faces are metastable, and the value of a guest that disturbs them is unsure by up to about 1.8 eV."]}}, "structure": {"about": "The lowest form at the interface, relaxed in r²SCAN, in Å, from the guest outwards. The interface is normal to z.", "cell": [[11.873, 4.132, 0.0], [2.315, 12.397, 0.0], [0.235, 0.012, 21.025]], "atoms": "Cl 0.00 0.00 0.00; Ti -1.41 0.54 1.80; Si 2.46 0.80 -0.44; Si -0.34 2.66 -0.07; Si -0.19 0.54 -2.77; N -0.07 -0.69 2.80; Si 1.51 2.18 1.34; Si -0.13 -2.27 1.94; Si 2.05 -2.27 -0.69; Si -0.22 -2.01 -2.43; Si -3.05 0.78 -0.36; Si -2.38 -2.23 -0.58; Si -0.27 -3.50 -0.19; Ti 2.18 -0.75 -2.70; Ti -2.68 -0.75 -2.61; N 1.56 1.83 2.99; Si 1.97 1.92 -2.67; N -1.36 2.14 2.95; Ti 2.21 3.38 -0.63; N -2.92 -0.26 2.86; Si 3.76 0.25 1.61; Si -2.65 1.93 -2.58; N 2.98 -0.72 2.86; Ti -0.25 3.34 -2.58; Ti 3.06 -2.42 1.64; Ti 0.09 1.11 4.12; Ti -2.72 3.35 -0.43; N 1.28 -3.14 2.72; N -1.47 -3.02 2.87; Ti 4.43 -0.77 -0.56; Si -2.62 3.11 2.04; Ti 1.41 -1.41 4.11; Ti -1.53 -1.24 4.19; Si -4.34 -0.22 1.78; Si 0.89 -0.11 -4.85; Si 2.21 -3.55 -2.70; Si 0.01 4.97 -0.51; Si -4.03 -2.74 1.21; Si 4.55 2.01 -0.67; Si -1.40 -1.48 -4.66; Si -2.61 -3.53 -2.61; Ti -5.07 -0.86 -0.50; Ti -1.48 1.30 -4.79; Ti 3.01 0.94 4.15; Si -1.75 -4.58 1.93; Ti -2.81 1.39 4.26; N 4.33 1.68 2.54; Si 1.30 -4.80 1.85; Si 3.99 3.19 1.46; Si 4.55 0.62 -2.73; Ti 2.14 -4.88 -0.53; N 0.38 4.53 2.89; Ti -0.18 -4.84 -2.61; Ti -2.62 -4.85 -0.43; N -4.04 2.38 2.96; Si -5.15 2.02 -0.51; Si 0.92 2.65 -4.82; N 1.51 0.21 5.37; Ti 0.92 -2.84 -4.72; N -1.37 0.41 5.41; Ti 1.86 5.04 1.65; Si 4.46 -2.22 -2.63; Si -4.98 0.66 -2.65; Ti 1.75 3.55 4.10; Ti -1.02 3.75 4.17; Si 4.52 -3.52 -0.42; Ti -0.16 -3.85 4.29; N -0.08 -2.17 5.40; Si 2.15 4.81 -2.70; N -4.37 -2.71 2.94; Ti 3.27 1.29 -4.83; Si -2.61 4.71 -2.62; Si 3.36 -1.45 -4.81; N -2.47 4.64 2.99; N -0.26 -5.43 2.70; N 3.33 4.24 2.83; N 0.29 2.79 5.40; Si -5.03 -2.14 -2.70; Ti -4.30 -1.04 4.22; N 4.21 -3.35 2.93; Si -3.87 -0.14 -4.80; Ti 4.34 -1.70 4.13; Ti 4.48 3.39 -2.74; Si -5.24 -3.48 -0.61; Ti -3.08 -3.64 4.18; Si -1.53 4.00 -4.75; Ti 2.70 -4.02 4.23; N -2.96 -1.98 5.45; N 2.80 -2.36 5.39; Si -1.45 -4.28 -4.70; Si 2.23 6.15 -0.58; Si 4.55 4.75 -0.50; Si -3.80 2.64 -4.80; Ti 0.04 -0.54 6.68; Ti -3.79 -2.87 -4.75; N 3.16 2.60 5.34; N -2.59 3.05 5.45; N -3.05 -5.29 2.96; Si -1.50 -0.22 -6.74; N -4.24 0.66 5.44; N 4.43 0.01 5.34; Ti 4.70 3.35 4.08; Ti 1.66 1.87 6.62; Si 3.21 4.02 -4.87; Ti -4.00 4.07 4.21; Ti -1.21 2.08 6.68; Si 1.00 -1.51 -6.89; Ti 0.88 1.24 -7.06; Si 3.31 -4.26 -4.81; Ti 0.87 5.38 -4.79; Ti 2.92 -0.74 6.60; N -1.66 -4.56 5.42; Ti -2.83 -0.30 6.71; Si -2.63 -6.28 -2.63; N 1.20 -4.80 5.41; Ti -1.57 -2.90 6.67; Ti 1.32 -3.10 6.67; Ti -5.00 -4.95 -2.62; Ti -1.39 -2.88 -6.79; Si -1.44 2.72 -6.92; Si 3.28 -0.12 -6.95; N -0.95 5.43 5.41; N 1.93 5.20 5.39; Si -5.78 -5.01 1.29; Ti -1.75 -6.27 4.23; Ti -3.38 -6.95 1.76; Ti -5.91 -3.38 4.08; Si 5.70 2.66 -4.87; Ti 3.46 5.89 4.12; N 0.16 1.15 7.91; Si 4.47 6.11 -2.68; N 6.26 4.07 2.97; Si -3.81 -1.53 -6.91; Ti 0.41 4.48 6.67; Si 0.85 3.95 -6.96; Ti -3.84 1.24 -7.01; Si 0.97 -4.24 -6.83; Si -4.99 -6.42 -0.43; Ti -4.10 2.33 6.68; N -1.46 -1.23 7.95; N 1.42 -1.46 7.92; Si 3.30 2.74 -6.97; Ti 4.53 1.66 6.62; Ti 3.32 -2.84 -6.96; Si -3.78 -5.61 -4.77; N -4.57 -4.34 5.38; N -6.00 -5.06 2.99; N 6.03 2.38 5.37; Ti -4.46 -2.67 6.63; N 3.04 0.92 7.84; Ti 3.26 4.25 6.58; N -2.73 1.40 7.93; Ti -2.45 4.71 6.65; Ti 4.19 -3.32 6.68; Ti -0.29 -5.51 6.66; Ti -4.63 -6.02 4.13; N 4.78 5.00 5.37; N -0.18 -3.83 7.91; N 4.84 6.76 2.91; N 1.79 3.52 7.89; N -1.08 3.76 7.92; Si -3.91 3.98 -6.89; Si -1.36 -5.56 -6.82; Si 3.28 6.76 -4.79; Si -6.19 -4.26 -4.80; Ti -0.32 -0.84 -8.91; Si -3.84 -4.30 -6.85; Ti -3.16 -5.29 6.65; Ti 5.67 1.24 -7.00; N -4.36 -0.99 7.92; N 4.29 -1.66 7.88; Si -0.82 1.63 -8.98; Ti 5.65 5.37 -4.83; N -3.07 -3.60 7.90; Ti 1.52 0.23 9.10; N 2.68 -4.04 7.90; Ti -1.37 0.46 9.21; Si -2.66 0.08 -8.99; Ti 6.26 5.73 4.10; Ti -0.13 -2.16 9.21; Ti 3.33 5.42 -7.06; Si 1.98 0.68 -9.29; Si 2.10 -2.11 -9.08; Si -0.16 -3.62 -8.85; Si -2.46 -2.32 -8.95; Ti 0.31 2.82 9.20; N 4.66 3.32 7.82; N -3.97 4.00 7.89; Ti -2.99 -1.94 9.17; Si 5.64 3.97 -7.04; Ti 2.82 -2.38 9.14; Ti 6.15 4.05 6.59; Ti 3.19 2.58 9.07; Ti 6.44 7.40 1.82; Ti -2.59 3.08 9.16; Ti -2.75 3.29 -9.12; Ti 2.00 3.36 -9.30; Ti 4.44 0.01 9.10; Ti -4.25 0.70 9.17; N -1.78 -6.25 7.89; N 0.07 -0.51 10.22; Ti 4.59 -0.84 -9.11; Si 4.38 1.98 -9.04; Si -0.07 4.97 -8.98; Ti -6.08 -5.06 6.60; Ti -1.69 -4.57 9.14; Ti 1.18 -4.79 9.16; N 3.40 5.95 7.86; N -5.97 -3.40 7.86; Ti -6.16 -7.01 -4.76; Ti 6.84 7.49 -2.69; Ti -4.95 -0.97 -9.27; Ti 2.16 -4.95 -9.08; Si -5.02 2.20 -9.04; Ti -3.80 -7.01 -6.96; N -6.15 -6.72 5.42; Ti -2.59 -4.87 -9.06; N 2.66 -0.76 -10.24; Ti 4.89 6.71 6.62; Ti 1.91 5.19 9.11; N 1.78 1.81 10.37; Si 4.47 -3.56 -9.02; N 1.06 -3.14 -10.21; N -1.19 2.21 10.46; N -2.96 -0.21 10.34; Si -6.10 -5.60 -6.88; Si -4.89 -3.63 -9.05; N -4.67 -6.01 7.88; N -1.70 -2.94 10.45; Ti -4.58 -4.32 9.11; N 6.40 7.41 5.40; Ti 6.01 2.39 9.14; Si 5.67 6.81 -6.87; Si 2.00 6.39 -9.05; N 0.47 4.43 10.40; Si 4.47 4.50 -9.38; N 4.53 1.63 10.26; N -4.08 2.37 10.35; Ti 4.76 5.00 9.04; N 6.27 5.75 7.86; N 4.19 -3.31 10.30; N 3.37 4.26 10.29; N -4.53 -2.67 10.41; N -0.31 -5.58 10.24; N -2.47 4.82 10.42; N -3.19 -5.30 10.21; Ti -3.26 -6.95 9.16; Si -5.06 -6.47 -9.13; N 6.03 4.14 10.36; N -6.07 -5.05 10.19; Ti -6.18 -6.71 9.11; N 4.88 6.64 10.18; Ti 6.38 7.43 9.13"}, "notes_on_the_results": {"doubts": ["The clean interface is only metastable. "]}, "run_times": ["relaxations with the learned potential PET-MAD, which propose the guest's sites, 3 runs (96 to 253 atoms): 256 to 1,466 s each on 16 vCPUs (AMD EPYC, Intel Xeon).", "r²SCAN relaxation, 11 runs (96 atoms): 71 to 496 s each on 8 vCPUs (AMD EPYC, Intel Xeon).", "r²SCAN single point, with a search for lower electronic states, in the DFT code, 2 runs (96 atoms): 318 to 721 s each on 8 vCPUs (AMD EPYC, Intel Xeon).", "PBEsol stresses of the perfect crystal, for its lattice, in the DFT code (6 atoms): 76 s on 16 vCPUs (AMD EPYC).", "PBEsol single point, with a search for lower electronic states, in the DFT code, 2 runs (96 atoms): 182 to 323 s each on 8 vCPUs (AMD EPYC, Intel Xeon).", "RPBE stresses of the perfect crystal, for its lattice, in the DFT code (6 atoms): 59 s on 16 vCPUs (AMD EPYC).", "RPBE single point, with a search for lower electronic states, in the DFT code, 2 runs (96 atoms): 148 to 160 s each on 8 vCPUs (AMD EPYC).", "r²SCAN relaxation, 2 runs (253 atoms): 16 to 58 s each on one H200.", "r²SCAN relaxation, 14 runs (253 atoms): 356 to 2,944 s each on 16 vCPUs (AMD EPYC, Intel Xeon).", "r²SCAN single point, with a search for lower electronic states, in the DFT code (253 atoms): 701 s on 32 vCPUs (AMD EPYC).", "r²SCAN single point, with a search for lower electronic states, in the DFT code, 13 runs (253 atoms): 57 to 253 s each on one H100.", "PBEsol single point, with a search for lower electronic states, in the DFT code, 5 runs (253 atoms): 38 to 88 s each on one H100.", "PBEsol single point, with a search for lower electronic states, in the DFT code, 2 runs (253 atoms): 36 to 53 s each on one H200.", "RPBE single point, with a search for lower electronic states, in the DFT code, 5 runs (253 atoms): 34 to 128 s each on one H100.", "RPBE single point, with a search for lower electronic states, in the DFT code, 2 runs (253 atoms): 35 to 61 s each on one H200.", "r²SCAN relaxation, 10 runs (253 atoms): 61 to 330 s each on one H100.", "r²SCAN single point, with a search for lower electronic states, in the DFT code (253 atoms): 93 s on one H200."]}